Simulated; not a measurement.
{"step": "H in the O vacancy → the vacancy + H on a nearby anion, in a cell of charge +1", "site": "a vacancy of O", "place": "3.1 Å into the amorphous HfO₂ from interface 1, monolayer MoS₂ under amorphous HfO₂", "stack": "amorphous HfO₂ on monolayer MoS₂", "series": ["the reactions of one O vacancy (at O166, a vacancy of O) in a stack of amorphous HfO₂ on monolayer MoS₂, by the reagent", "the step H in the O vacancy → the vacancy + H on a nearby anion, in a cell of charge +1, at the O vacancy of amorphous HfO₂ in a stack of amorphous HfO₂ on monolayer MoS₂, by its depth at interface 1, monolayer MoS₂ under amorphous HfO₂", "H in the O vacancy → the vacancy + H on a nearby anion, in a cell of charge +1, at the vacancy that O166 leaves in a stack of amorphous HfO₂ on monolayer MoS₂, and in stacks of the same bonding, by the sheet's metal"], "model": "The clean cell has 198 atoms and is 12.7 × 11.0 Å in the plane. It repeats 6 Å of monolayer MoS₂ and 13 Å of amorphous HfO₂, with no vacuum. The periodic stack alternates unstrained monolayer MoS₂ with amorphous HfO₂, whose outermost O atoms are 11 Å apart, across van der Waals gaps. One S atom has a weak bond of 2.9 Å to an exposed Hf. The oxide's faces have 2.9 hydroxyl groups per nm². The oxide was melted and quenched alone, between flat walls, on the learned potential NEP89, and then annealed on the learned potential PET-MAD, while a restraint kept the film from polarising along the normal. This one was chosen from 8 that r²SCAN+rVV10 relaxed, by their energies, gaps, built-in fields and odd coordinations. r²SCAN+rVV10 aged it by keeping whichever of 252 local disturbances lowered it without ordering the glass further, and relaxed its atoms and its period. It is one model of many possible local structures.", "method": "Plane-wave PAW DFT in our DFT code, with waves that fade out about a cutoff of 510 eV and end at 561, the one k-point (¼, ¼, ¼) and 0.01 eV of Gaussian smearing. A model of springs sketched routes for this step, with its possible partners and the sides from which they meet. A learned potential followed those, and proposed 4 routes. The meta-GGA r²SCAN took a single point at each one's top, and relaxed the ends of the lowest 3, with all atoms free in a fixed lattice. It ran a climbing-image nudged elastic band of five inner images on 1 of them. The screened hybrid HSE06 then relaxed that route's ends and band again. The values in the double range-separated hybrid HISS are single points on HSE06's structures. In this stack r²SCAN has rVV10 and HSE06 has D3(BJ), and the others have no dispersion. A charge's periodic images are removed by this study's own solution of Komsa and Pasquarello's model for layered dielectrics. A band edge is the bulk's in the same functional, lined up by the potential in its layer. In the model that corrects for periodic images, the sheet has its bulk crystal's permittivities over one layer's spacing, and a further 0.6 Å of vacuum, with smoothed edges, parts it from the insulator on each side. That width was fitted to the far atoms' potentials in 58 charged states of such stacks with glasses, and in five with h-BN. Every functional's start, top and end were solved with a search for lower electronic states. This is one step at one site of one model, and another mechanism can be lower. The energies have no vibrations, tunnelling or temperature.", "known_errors": "Against 10 measured activation energies of H₂'s reaction with dangling bonds and of the H's loss, with zero-point terms, HSE06 was 0.35 eV off on average (16% of their size). That missed our marks, but beat predicting no change between like cases. The others' mean misses were: HISS 0.36 eV (17%), r²SCAN 0.39 eV (18%). At the Si and Ge of a channel, its barriers counted from H₂ in the gas were on average 0.33 eV too low (21%), and its energies to free an H atom 0.48 eV too high (18%). Some of the measured barriers count from H₂ dissolved in the oxide, which could move that first error by 0.1 eV (6%) either way. Those are all in Si, SiGe, SiC or SiO₂, and no other material's, passivant's or step's energy was checked. In 162 cases drawn at random, a wider search from another seed found a top over 0.1 eV lower in r²SCAN for 11, by up to 1.05 eV (65% of its barrier). In 124 cases, VASP's r²SCAN barrier on the same structures differed by 0.01 eV on average (0.9%).", "notes": ["In r²SCAN another route's end, with the products placed otherwise, lies 0.40 eV under this one's, so the barrier from there is that much higher.", "The two paths differ in whether Hf52–O143 changes, so some of the functionals' spread may come from that.", "In r²SCAN the end has an electron in the stack's own bands, or on atoms further from the site. Its energy then may depend on this thin cell, so no barrier or reaction energy uses it."], "conventions": "The reaction energy is the end's less the start's. Each is this route's own local minimum, with the reactants or the products side by side, and their lowest form can lie well under it. Atoms keep their numbers in the clean stack, but for added ones and the site's own H, which follow those, and z runs across the layers. Each near atom is given in one periodic image, so a bond may cross the cell's edge. An IAO charge is an atom's charge in our DFT code's intrinsic atomic orbitals. This thin cell's gap is wider than the bulk's, so it can hold a carrier on atoms that it would leave in a thick layer.", "bonds_in_HSE06": {"broken": ["Hf75–H199", "Hf83–H199"], "formed": ["Hf52–O143", "O95–H199"]}, "barrier_eV": {"HSE06": 2.43, "HISS": 2.65, "r²SCAN": 2.46}, "reverse_barrier_eV": {"HSE06": 0.47, "HISS": 0.57}, "reaction_energy_eV": {"HSE06": 1.96, "HISS": 2.07}, "agreement_of_the_functionals": {"spread_of_the_barrier": "0.22 eV, or 9% of HSE06's barrier", "all_give_the_reaction_energy_one_sign": true}, "paths": {"HSE06": {"distance_along_it_angstrom": [0.0, 0.79, 1.72, 2.62, 3.43, 4.5, 5.28], "uncorrected_energy_eV": [0.0, 0.02, 0.67, 2.42, 2.27, 1.99, 1.96], "lengths_angstrom": {"Hf52–O143": [2.9, 2.94, 2.97, 3.02, 2.98, 2.74, 2.49], "Hf75–H199": [1.97, 1.96, 1.9, 2.07, 2.55, 3.22, 3.35], "Hf83–H199": [1.95, 1.94, 1.94, 2.37, 2.69, 3.51, 3.73], "O95–H199": [2.92, 2.82, 2.14, 1.19, 0.97, 0.97, 0.97]}}, "r²SCAN": {"distance_along_it_angstrom": [0.0, 0.83, 1.65, 2.49, 3.37, 4.3, 5.18], "uncorrected_energy_eV": [0.0, 0.08, 0.85, 2.46, 2.34, 2.05, 1.99], "lengths_angstrom": {"Hf75–H199": [1.97, 1.94, 1.9, 2.08, 2.6, 3.14, 3.29], "Hf83–H199": [1.95, 1.92, 1.96, 2.39, 2.74, 3.44, 3.74], "O95–H199": [2.94, 2.69, 2.07, 1.16, 0.97, 0.97, 0.98]}}}, "hydrogen's_vibrations_in_r²SCAN": {"moving_atoms_with_all_others_held": ["H199"], "harmonic_modes_per_cm": {"start": [581, 844, 1854], "top": ["794i", 1020, 1535], "end": [667, 853, 3441]}, "zero_point_energy_to_add_eV": {"barrier": {"H": -0.045, "D": -0.032}, "reverse_barrier": {"H": -0.149, "D": -0.106}, "reaction_energy": {"H": 0.104, "D": 0.074}}}, "rates": {"about": "Estimates as (kT/h) exp(−barrier/kT), with any zero-point term above, and with no entropy or tunnelling. They are for atoms that already lie as at that end, so the supply of a reactant isn't in them. A barrier under 0.15 eV has none, nor has a path with no top between its ends, or an end that is held or that lies over a dip. The isotope ratio is from the harmonic partition functions of the modes above. An error of 0.1 eV is a factor of 18 at 125 °C, and of 6 at 400 °C.", "forward at 125 °C": {"log10_per_second": {"HSE06": -17.3, "HISS": -20.1, "r²SCAN": -17.7}, "spread_in_decades": 2.8, "rate_over_that_with_D_for_every_moving_H": 1.7}, "forward at 400 °C": {"log10_per_second": {"HSE06": -4.7, "HISS": -6.4, "r²SCAN": -4.9}, "spread_in_decades": 1.7, "rate_over_that_with_D_for_every_moving_H": 1.5}, "reverse at 125 °C": {"log10_per_second": {"HSE06": 8.9, "HISS": 7.6}, "spread_in_decades": 1.3, "rate_over_that_with_D_for_every_moving_H": 4.0}, "reverse at 400 °C": {"log10_per_second": {"HSE06": 10.7, "HISS": 10.0}, "spread_in_decades": 0.7, "rate_over_that_with_D_for_every_moving_H": 2.5}}, "electrons_in_HSE06": {"gap of monolayer MoS₂, eV": 2.12, "start": {"iao_charges": {"H199": -0.35, "Hf75": 1.43, "Hf83": 1.51, "Hf69": 1.54, "O95": -0.82}}, "top": {"iao_charges": {"H199": 0.11, "Hf75": 1.25, "Hf83": 1.36, "Hf69": 1.47, "O95": -0.79}, "localised orbitals over the valence edge of monolayer MoS₂": [{"eV": 1.4, "spin": "both", "filling": 1.0, "largest_shares": {"H199": 0.29, "Hf75": 0.14, "Hf83": 0.14, "O95": 0.11}}]}, "end": {"iao_charges": {"H199": 0.38, "Hf75": 1.19, "Hf83": 1.3, "Hf69": 1.4, "O95": -0.77}, "localised orbitals over the valence edge of monolayer MoS₂": [{"eV": 2.13, "spin": "both", "filling": 1.0, "largest_shares": {"Hf75": 0.29, "Hf83": 0.27, "Hf69": 0.07, "O129": 0.05}}]}}, "ends_in_HSE06": {"start": [{"atom": "H199", "bonds_angstrom": {"Hf83": 1.947, "Hf75": 1.968}, "bond_angles_degrees": [141.7]}, {"atom": "Hf75", "bonds_angstrom": {"O128": 1.949, "H199": 1.968, "O160": 1.975, "O139": 2.053, "O143": 2.107, "O95": 2.243}}, {"atom": "Hf83", "bonds_angstrom": {"H199": 1.947, "O145": 1.983, "O153": 2.029, "O108": 2.053, "O148": 2.095, "O129": 2.178}}, {"atom": "Hf69", "bonds_angstrom": {"O160": 1.922, "O129": 2.009, "O124": 2.078, "O178": 2.104, "O190": 2.122}}, {"atom": "O95", "bonds_angstrom": {"Hf52": 2.064, "Hf77": 2.113, "Hf75": 2.243}, "bond_angles_degrees": [93.2, 105.5, 123.5]}], "end": [{"atom": "H199", "bonds_angstrom": {"O95": 0.972}}, {"atom": "Hf75", "bonds_angstrom": {"O128": 1.916, "O160": 1.957, "O139": 2.149, "O143": 2.158, "O95": 2.608, "Hf83": 3.426}}, {"atom": "Hf83", "bonds_angstrom": {"O145": 2.046, "O153": 2.063, "O108": 2.101, "O148": 2.105, "O129": 2.209, "Hf75": 3.426}}, {"atom": "Hf69", "bonds_angstrom": {"O160": 1.943, "O129": 2.008, "O190": 2.09, "O178": 2.13, "O124": 2.147}}, {"atom": "O95", "bonds_angstrom": {"H199": 0.972, "Hf52": 2.133, "Hf77": 2.265, "Hf75": 2.608}, "bond_angles_degrees": [87.3, 103.7, 106.6, 109.4, 111.7, 133.1]}]}, "near_atoms_in_HSE06_angstrom": {"start": {"H199": [-1.55, -0.92, -0.24], "O95": [0.7, 0.95, -0.2], "Hf75": [-1.19, 0.66, -1.37], "O129": [0.8, -1.98, 0.44], "Hf83": [-1.09, -1.69, 1.48], "O108": [-0.42, 0.06, 2.32], "Hf69": [1.05, -1.79, -1.54], "O160": [0.07, -0.41, -2.46], "O143": [-1.67, 2.04, 0.14], "Hf52": [0.75, 1.74, 1.71], "Hf77": [1.39, 2.5, -1.46], "O139": [-0.63, 2.48, -2.13], "O124": [3.04, -1.19, -1.64], "O168": [1.5, 3.29, 0.41], "O148": [-1.78, -3.41, 0.5], "O128": [-2.86, 0.35, -2.32], "O110": [3.74, 0.29, 0.69], "O190": [-0.27, -3.43, -1.81], "O153": [-2.88, -1.47, 2.43], "O132": [-3.81, 0.98, 0.84], "O183": [3.09, 1.61, -1.96], "O159": [2.69, 1.97, 2.52], "Hf74": [-2.12, 3.6, -1.18], "Hf53": [4.42, 0.36, -1.15], "O127": [-2.94, -2.51, -2.5], "O126": [-4.45, -1.52, -0.35], "Hf89": [-2.23, -3.95, -1.43]}, "top, those over 0.1 Å from the start": {"H199": [0.0, 0.0, 0.0], "O95": [0.8, 0.87, -0.07], "Hf75": [-1.33, 0.65, -1.44], "O129": [0.9, -2.05, 0.46], "Hf83": [-1.05, -1.61, 1.38], "Hf69": [0.96, -1.7, -1.53], "O160": [0.1, -0.23, -2.48], "Hf52": [0.83, 1.76, 1.84], "O148": [-1.8, -3.31, 0.44], "O128": [-2.96, 0.31, -2.39], "O159": [2.76, 1.96, 2.6], "O127": [-3.03, -2.51, -2.56]}, "end, those over 0.1 Å from the start": {"H199": [1.8, 0.29, 0.03], "O95": [1.01, 0.85, -0.08], "Hf75": [-1.27, 0.49, -1.29], "O129": [0.89, -2.06, 0.46], "Hf83": [-1.09, -1.67, 1.36], "Hf69": [0.89, -1.84, -1.54], "O160": [0.1, -0.3, -2.44], "O143": [-1.43, 1.94, 0.3], "Hf52": [0.58, 1.84, 1.76], "O139": [-0.58, 2.4, -2.02], "O124": [2.93, -1.18, -1.56], "O168": [1.37, 3.34, 0.35], "O128": [-2.87, 0.24, -2.32], "O190": [-0.32, -3.51, -1.85], "O159": [2.61, 2.07, 2.46], "O127": [-3.03, -2.63, -2.54]}}, "run_times": ["r²SCAN relaxation in our DFT code (198 atoms): 98 s on 16 vCPUs (AMD EPYC).", "r²SCAN single point with a search for lower states in our DFT code, 5 runs (198 atoms): 454 to 3,813 s each on 16 vCPUs (AMD EPYC, Intel Xeon).", "sketches of the reaction's routes from a model of springs: 4 s on 2 vCPUs (AMD EPYC).", "searches for saddles and their ends with a learned potential, and not DFT (198 atoms): 28 s on one shared H100.", "r²SCAN single point in our DFT code, 4 runs (198 atoms): 66 to 298 s each on 16 vCPUs (AMD EPYC, Intel Xeon).", "r²SCAN relaxation of a reaction's end in our DFT code, 6 runs (198 atoms): 123 to 508 s each on 16 vCPUs (AMD EPYC, AMD EPYC 9755, Intel Xeon).", "r²SCAN elastic band in our DFT code (198 atoms): 1,300 s on 16 vCPUs (AMD EPYC).", "HSE06 relaxation in our DFT code (198 atoms): 648 s on 16 vCPUs (AMD EPYC).", "HSE06 single point with a search for lower states in our DFT code (198 atoms): 58 s on one H200.", "HSE06 relaxation of a reaction's end in our DFT code, 2 runs (198 atoms): 1,940 to 2,497 s each on 16 vCPUs (AMD EPYC, Intel Xeon).", "HSE06 elastic band in our DFT code (198 atoms): 163 s on one H100.", "HSE06 single point with a search for lower states in our DFT code, 4 runs (198 atoms): 1,343 to 2,143 s each on 32 vCPUs (AMD EPYC, AMD EPYC 9755).", "HISS single point with a search for lower states in our DFT code, 4 runs (198 atoms): 1,584 to 2,246 s each on 32 vCPUs (AMD EPYC, AMD EPYC 9755).", "HISS single point with a search for lower states in our DFT code (198 atoms): 92 s on one H100.", "r²SCAN displacements of hydrogen in our DFT code, 3 runs (198 atoms): 360 to 1,847 s each on 16 vCPUs (AMD EPYC 9755, Intel Xeon)."]}